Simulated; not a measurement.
{"formula": "Ba2Rh3Sn", "space_group": "R-3m", "property": "orbital make-up of the electronic states", "method": {"name": "r²SCAN, with Löwdin's projections of the states", "program": "our DFT code", "known_error": "In our tests on 61 crystals, our DFT code and VASP agreed within 0.05 eV on a centre and 1 point on a share nine times in ten, but another choice of orbitals often changes a share by 10 to 60% of itself, and typically moves a centre by 0.1 eV, or by 0.3 for an early metal's d and 0.7 for a metal's p."}, "notes": ["Our DFT code projects the states on free atoms' orbitals, made orthogonal by Löwdin's method, and our own script averages over energy, so counts and shares are approximate.", "A shell's centre is the mean energy of the middle 80% of its filled states, over all its element's atoms, and its marks are the means around their 10% and 90% points. Its count includes its share of the bonds, so a formally empty shell has one too.", "Energies are from the Fermi level, and states are counted down to −12 eV, or −17 for Ba 5p, Sn 5s and Sn 5p. A shell may have gaps between its marks, so its centre is a mean and needn't be a level. Weight in a distant band can pull a mark far out, and the centre too.", "Densities of states are of both spins, and are converged to about 5%, except beside narrow peaks and in dips. Those at the Fermi level are averaged over about 0.1 eV, so beside a steep edge they take in its tail.", "The rest of the states lies in shells that aren't named, such as most elements' outer s, or in no orbital, as between the atoms. Most metals' empty p shells aren't projected on, so their neighbours' counts and shares take in part of that weight.", "The empty d shell of Ba is projected on for the shares, and not for the counts.", "The d shell of Ba is wide enough to take in part of the neighbours' states, so its weight at the Fermi level can be too high.", "These states are calculated without spin–orbit coupling, which would split Ba 5p and Sn 5p."], "structure": {"cell": {"a": 6.008, "c": 12.711}, "sites": [["Ba", "6c", 0, 0, 0.3688], ["Rh", "9d", 0.5, 0, 0.5], ["Sn", "3a", 0, 0, 0]], "relaxed_in": "r²SCAN", "starting_structure": "a calculated one from the Alexandria database"}, "values": {"filled_shells": {"Ba 5p": {"electrons_per_atom": 5.9, "centre_eV": -13.28, "lower_mark_eV": -14.0, "upper_mark_eV": -11.9}, "Rh 4d": {"electrons_per_atom": 8.7, "centre_eV": -1.73, "lower_mark_eV": -3.1, "upper_mark_eV": -0.7}, "Sn 5s": {"electrons_per_atom": 1.4, "centre_eV": -7.88, "lower_mark_eV": -8.7, "upper_mark_eV": -5.2}, "Sn 5p": {"electrons_per_atom": 3.1, "centre_eV": -2.83, "lower_mark_eV": -5.4, "upper_mark_eV": -0.7}}, "states_at_the_fermi_level_per_eV_per_atom": 0.5, "mean_states_per_eV_per_atom_in_ranges_from_the_fermi_level": {"−1.5 to 0 eV": 1.44, "−0.3 to 0 eV": 0.46, "0 to 0.3 eV": 0.48, "0 to 1.5 eV": 0.45}, "shares_at_the_fermi_level_percent": {"Rh 4d": 57, "Sn 5p": 15, "Ba 5d": 13, "Sn 5s": 1, "the rest": 14}, "states_at_the_fermi_level_per_eV_per_atom_of_its_element": {"Ba 5d": 0.2, "Rh 4d": 0.57, "Sn 5s": 0.019, "Sn 5p": 0.45}}, "ground_state": {"method": "r²SCAN", "program": "our DFT code", "energy_above_hull_meV_per_atom": 14, "magnetic_order": "none"}, "notes_on_the_results": {"notes": ["Within 1.5 eV of the Fermi level the density of states, per eV and atom and averaged over about 0.1 eV, is highest (2.37) at −0.90 eV. It stays above half of that from −2.83 to −0.63 eV, which reaches beyond those 1.5 eV. Within 1.5 eV of the Fermi level it is lowest (0.33) at +0.80 eV."]}, "run_times": {"this_property": ["Our DFT code, r²SCAN single point with density of states, 2 runs (6 atoms, 8×8×8 k-mesh, 14×14×14 k-mesh for the density of states): 15 s each on 16 vCPUs (AMD EPYC).", "Of these, the runs added for the analysis of the shells (methods run: r²SCAN) used 4.0 vCPU-minutes.", "Of these, the runs added for the analysis of the Fermi level (methods run: r²SCAN) used 4.0 vCPU-minutes.", "A calculation may also rest on runs that weren't added for it."]}}